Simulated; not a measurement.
{"formula": "Ba3TaO6", "space_group": "C2/m", "property": "lattice thermal conductivity", "of": {"temperature_K": 300}, "method": {"name": "harmonic phonons by finite displacements in r²SCAN", "program": "Our DFT code for the forces and phonopy 4.13 for the interpolation, with our own scripts for the force constants and sums", "known_error": "In our tests of r²SCAN, 11 of 136 crystals with a measured structure had an imaginary mode, and in 7 crystals whose lowest mode was at 20i to 73i cm⁻¹, VASP's lay within 9 cm⁻¹ of it."}, "notes": ["The electrons are smeared by 0.15 eV, which weakens any anomaly that comes from the Fermi surface.", "The k-points can move a metal's low modes far: in our tests a denser mesh raised one by half in one metal, and made a large imaginary one real in another.", "The spectrum is that of this magnetic state, and weak moments that the real metal lacks could hide an instability.", "Wavevectors q are in the reciprocal axes of the conventional cell.", "The values leave out spin–orbit coupling.", "The remaining notes are on the crystal's structure and ground state.", "Without a U, r²SCAN can turn an insulating oxide or halide with moments into a metal.", "r²SCAN can give a metal moments that are too large, or that the real one lacks, and can choose the wrong order."], "caution": "Some of these results are doubtful; see the notes after them.", "values": {"conductivity_W_per_m_K": null}, "structure": {"cell": {"a": 10.619, "b": 6.17, "c": 6.361, "beta": 122.88}, "sites": [["Ba", "2a", 0, 0, 0], ["Ba", "4i", 0.2412, 0, 0.7218], ["Ta", "2d", 0, 0.5, 0.5], ["O", "4i", 0.2928, 0, 0.1888], ["O", "8j", 0.064, 0.2738, 0.3538]], "relaxed_in": "r²SCAN", "starting_structure": "a calculated one from the Alexandria database"}, "ground_state": {"method": "r²SCAN", "program": "our DFT code", "energy_above_hull_meV_per_atom": 104, "magnetic_order": "ferromagnetic", "kind_of_order_is_decided_in_this_method": false}, "notes_on_the_results": {"notes": ["No conductivity was calculated, since the Boltzmann equation needs every phonon to be real.", "The imaginary modes weren't calculated again with more k-points, although too few can make one where the bands are steep.", "There are imaginary modes at 6 of the 6 wavevectors that were calculated. The lowest calculated mode is 121i cm⁻¹ at q = (0, 0, 1/2). It has 73% of its kinetic energy on Ta and 26% on O. So in r²SCAN the crystal would distort at 0 K, but that functional can invent such a mode in a magnetic metal. In our test it gave a stable ferromagnet (hcp Co) a mode of about 250i cm⁻¹ in two codes, where PBEsol has a real one at 266 cm⁻¹.", "The remaining notes are on the crystal's structure and ground state.", "The magnetic order is undecided, since the lowest states are too close to rank with confidence."]}, "run_times": {"this_property": ["Our DFT code, r²SCAN single point, 87 runs (spin-polarised): from 12 s (10 atoms, 384 k-points) to 2.2 min (20 atoms, 192 k-points) on 16 vCPUs (AMD EPYC), summing to 94 min.", "phonopy, phonon spectrum and thermal properties from given force constants (10 atoms): 2 s on 4 vCPUs (AMD EPYC).", "phonopy, phonon density of states from given force constants (10 atoms): 1 s on 4 vCPUs (AMD EPYC).", "Together these used 25 vCPU-hours."]}}